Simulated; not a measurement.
{"formula": "K5OIBr2", "space_group": "Immm", "property": "spin–orbit splittings at the band edges", "method": {"name": "r²SCAN with spin–orbit coupling", "program": "dft", "known_error": "In our tests on 11 semiconductors with no atom heavier than tellurium, r²SCAN's split-off energies were typically 5% under the measured ones (in Carrier and Wei, arXiv:cond-mat/0403409), while its gaps are usually too narrow, and its spin splittings have had only one test against measurement (Sakano et al., arXiv:1205.3005)."}, "notes": ["The bands, and so the gap, were made self-consistent with spin–orbit coupling, with no atom moved.", "The crystal has an inversion, which with time reversal keeps every level twofold, so no band's spins are split.", "The remaining notes are on the crystal's structure and ground state.", "The gap in r²SCAN+rVV10 is typically 20 to 30% too narrow, by our tests."], "values": {"r²SCAN_gap_without_the_coupling_eV": 1.77, "r²SCAN_gap_with_the_coupling_eV": 1.78, "valence_top_at": "Γ", "conduction_bottom_at": "Γ", "valence_spin_splitting_meV": 0, "valence_spin_splitting_coefficient_α_eV_Å": 0, "conduction_spin_splitting_meV": 0, "conduction_spin_splitting_coefficient_α_eV_Å": 0}, "structure": {"cell": {"a": 5.093, "b": 7.579, "c": 15.389}, "sites": [["K", "2a", 0, 0, 0], ["K", "8l", 0, 0.269, 0.3776], ["O", "2b", 0, 0.5, 0.5], ["I", "2d", 0.5, 0, 0.5], ["Br", "4i", 0, 0, 0.2117]], "relaxed_in": "r²SCAN+rVV10", "starting_structure": "a calculated one from the Alexandria database"}, "ground_state": {"method": "r²SCAN+rVV10", "program": "dft", "energy_above_hull_meV_per_atom": 6, "magnetic_order": "none"}, "notes_on_the_results": {"notes": ["Without the coupling, neither edge is a threefold level that lies clear of the other bands, so no split-off energy is given."]}, "run_times": {"this_property": ["r²SCAN single point, 2 runs (9 atoms): 13 s (45 k-points) and 25 s (135 k-points) on 4 vCPUs (Intel Xeon).", "r²SCAN single point with band energies, 2 runs (9 atoms, 45 k-points): 4 s (bands at 4 k-points) and 19 s (bands at 42 k-points) on 4 vCPUs.", "r²SCAN+SOC single point with band energies (9 atoms, 45 k-points, with a search for the band edges over many further k-points): 17 s on 16 vCPUs (Intel Xeon).", "Together these used 8.6 vCPU-minutes."]}}